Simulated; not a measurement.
{"formula": "GdScS3", "space_group": "Pnma", "property": "each d shell's own U and V, and the gap and moments with them", "method": {"name": "linear response for U and V, starting from the crystal as relaxed in r²SCAN", "program": "dft", "settings": {"element": "Sc"}, "run_in": "PBEsol+U+V", "as_run": ["The DFT code calculated U and V by linear response in PBEsol, in the ground state's magnetic order and with no atom moved, and repeated that until they were self-consistent."], "by_quantity": ["band gap, spin moment of Gd: PBEsol with its own U and V"], "in_general": "U, the repulsion within a d shell, and V, that with the ligands' p shells, come from their occupations' response to shifted levels, self-consistently in PBEsol, on the ground state's structure and magnetic order. A U belongs to its functional and orbitals, here the 2+ ions'. Gaps missed measured ones by 0.7 eV on average. A 3d oxide's valence top can be falsely O p, as in LiCoO₂. The DFT code calculates the states, their responses and each U and V. Our own scripts take means, gaps and orbitals' shares from its outputs, and the middle of any V that it gives only as a range.", "caveats": ["The f shell of Gd gets no U, so a gap that ends in f states comes out too narrow.", "U and V are calculated, but the orbitals on which they act were chosen here partly for giving gaps nearer to some measured ones, perhaps including this crystal's."]}, "notes": ["The DFT code calculated U and V by linear response in PBEsol, in the ground state's magnetic order and with no atom moved, and repeated that until they were self-consistent."], "structure": {"cell": {"a": 7.055, "b": 9.525, "c": 6.418}, "sites": [["Gd", "4c", 0.0993, 0.25, 0.4611], ["Sc", "4a", 0, 0, 0], ["S", "4c", 0.4549, 0.25, 0.6396], ["S", "8d", 0.1855, 0.5681, 0.6769]], "relaxed_in": "r²SCAN", "starting_structure": "a measured one from the Crystallography Open Database"}, "values": {"mean_U_by_linear_response_in_eV": 4.48, "mean_V_to_the_ligands_by_linear_response_in_eV": 0.51, "band_gap_by_PBEsol+U+V_in_eV": 1.27, "largest_moment_of_an_atom_by_PBEsol+U+V_in_μB": 6.89, "d_share_of_the_valence-band_top_by_PBEsol+U+V_in_%": 0}, "notes_on_the_results": {"notes": ["U: Sc 4.48 eV. V: Sc–S 0.48 eV at 2.54 Å and 0.55 eV at 2.58 Å, with 0.50 eV at lengths between.", "The f shell of Gd gets no U, so a gap that ends in f states comes out too narrow. With U and V, Gd has 6.89 μB.", "Raising the d levels of one Sc atom drives electrons out of its shell at 0.277 per eV with the potential held, and at 0.130 once the other electrons have responded. U is roughly the difference of those two rates' reciprocals.", "Occupations of the natural d orbitals, out of 1: Sc, 1.18 electrons, 0.21, 0.19, 0.06 × 3 of each spin.", "Band gap: U and V give 1.27 eV, the same U alone gives 1.29 eV, and plain PBEsol gives 1.19 eV.", "Within 0.3 eV of the k-mesh's band edges, the valence band is 93% S p, and the conduction band almost wholly of other orbitals than Sc d and S p. Here d is counted on the 2+ ions' orbitals, and the other orbitals are all the rest, such as s bands and the other cations' empty shells."]}, "run_times": {"this_calculation": ["PBEsol+U+V self-consistent Hubbard parameters by DFPT with ground states and bands (20 atoms, 2×2×2 k-mesh, 2-point q-mesh, spin-polarised): 17 min on 16 vCPUs (Intel Xeon)."]}}